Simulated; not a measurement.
{"fragment": "BCl3", "formula": "BCl3", "covered_by": "B*, 26 in the cell, or 23.4 a nm²", "face": "Mo(321)", "about": "Part of a network of reactions for the thermal atomic layer deposition of Mo on itself. The slab was cut from the crystal at rev-vdW-DF2's lattice (a = 3.149 Å), and is 8.2 Å thick, with its lowest 45% of atoms held. It has narrow (110) terraces, between close-packed steps. In rev-vdW-DF2's tests of this slab with Cl, CO and an adatom, a finer k-mesh than the energies' moved an energy of adsorption by up to 0.02 eV (0.9%), a wider cell (where the site was the same) by 0.010 eV (0.5%), and more held layers by 0.007 eV (0.4%), where the percentages are of those energies' mean size.", "method": "Plane-wave PAW DFT in our DFT code. rev-vdW-DF2 made the structures and vibrations, from starts that learned potentials proposed, and r²SCAN+rVV10, optB88-vdW and RPBE are single points on those structures. optB88-vdW is close kin to rev-vdW-DF2, so their agreement shows little. RPBE has no dispersion, so it binds large fragments too weakly, to the slab and to each other. A star marks what is adsorbed. Energies are electronic, with no zero-point energy unless they say so. PET-MAD ran with D3 dispersion. The slab is Mo66, with its lowest 30 atoms held, in a cell of 1.11 nm² by 25 Å, with a dipole correction. Its k-mesh is 2×2 shifted for structures and 3×3 for energies, which are extrapolated from a Gaussian smearing of 0.2 eV. Each energy had a search for lower electronic states. rev-vdW-DF2's also tested for a magnet, and the other methods have spin only where it found one. In a bond or a structure the slab's atoms are marked (s) and the layer's (l), and z is from the slab's highest atom under the layer alone. Atoms count as bonded within 1.22 times the sum of their covalent radii plus 0.1 Å, and hollows of different stacking aren't told apart. Wavenumbers are with the slab held still, so by the reduced mass the stretch of a bond to one of its atoms is too low, by up to about half where that atom is much the lighter. The layer is held still too, so the stretch of a heavy atom's bond to one of its light atoms can be several times too low. The layer serves as the surface. Its atoms stay near their places in the lowest arrangement found in which all touch the slab, and none of the slab's moves by over about 1.8 Å. Each energy is taken against that layer alone. Whatever the equation names is added to the whole layer. Whether such a layer would form, or last at a process's temperature, isn't tested here.", "the_layer_alone_in_rev-vdW-DF2": {"copies_by_their_bonds": {"B to 3 Mo": 17, "B to 4 Mo": 5, "B to 5 Mo": 3, "B to 2 Mo": 1}, "contacts_of_bonding_length_between_copies": {"B–B": 41}, "it_rebuilds_the_face": "It moves atoms of the slab by up to about 1.4 Å."}, "known_errors": ["Against 9 binding energies of H, O and small molecules on Ru, Rh and Ir, derived from measurements, the mean absolute error was 0.33 eV (29% of the mean size) in rev-vdW-DF2, 0.49 (43%) in r²SCAN+rVV10, 0.33 (29%) in optB88-vdW and 0.29 (25%) in RPBE. In rev-vdW-DF2, all of them were too strong. RPBE's error is mostly that of NH₃ and two alkanes, which it binds too weakly or not at all. In rev-vdW-DF2, 7 differences between them of over 0.2 eV (0.61 on average) were 25% off, and 100% had the right sign. So rev-vdW-DF2 missed our pass mark (0.2 eV and 25%, with differences under 50% off and 85% right in sign). Trends between faces are barely tested. No measured case had a halogen, a precursor or a large ligand, or was on Mo or a compound.", "That check is of clean faces. Among spectators only two values were checked, water's binding among O on Ru and CO's barrier to burning among O on Rh (with 0.44 of a layer, against the measured 0.5), and the mean absolute error was 0.18 eV (20% of the mean size) in rev-vdW-DF2, 0.33 (37%) in r²SCAN+rVV10, 0.18 (21%) in optB88-vdW and 0.27 (30%) in RPBE. These are too few for a pass.", "A lower arrangement may exist. A fragment that is no step's reactant has seldom had such a start.", "Of 161 random states and tops on covered faces, a search twice as long from another seed found one lower by over 0.1 eV for 29 (18%), by 1.12 eV at most, and only a higher one for 25. It found one for 1 of the 2 that had none.", "In 14 random cases with no spin in the narrower cells, VASP's r²SCAN+rVV10 gave the saddles' heights over their two ends within 0.008 eV of this program's on average (1.0% of their mean size), and 0.04 eV at worst."], "search": "The learned potential PET-MAD relaxed 112 starts, and then 64 changes to the lowest. Another learned potential relaxed the lowest again, with more starts. DFT relaxed 5 of the proposed structures.", "reaction": "BCl3(g) → BCl3*", "its_energy_eV": {"covered": {"rev-vdW-DF2": -0.94, "r²SCAN+rVV10": -1.01, "optB88-vdW": -0.8, "RPBE": 0.22, "range": "1.23 eV, 166% of their mean size (0.21 eV without RPBE)", "signs": "differ, but only by RPBE's"}, "clean": {"rev-vdW-DF2": -2.36, "r²SCAN+rVV10": -2.66, "optB88-vdW": -2.32, "RPBE": -1.3}}, "rise_from_the_clean_face_eV": {"rev-vdW-DF2": 1.42, "r²SCAN+rVV10": 1.65, "optB88-vdW": 1.53, "RPBE": 1.52, "range": "0.23 eV, 15% of their mean size (0.23 eV without RPBE)", "signs": "agree"}, "in_rev-vdW-DF2": {"bonded": "B to 1 B and 1 Mo; Cl to 1 Mo (×2)", "bonded_on_the_clean_face": "Cl to 1 Mo (×3); B to 3 Mo", "bonds_to_the_slab_Å": {"B2–B(l)": [1.81], "B2–Mo(s)": [2.42], "Cl3–Mo(s)": [2.56], "Cl4–Mo(s)": [2.51]}, "own_bonds_Å": {"Cl1–B2": 1.78, "B2–Cl3": 1.97, "B2–Cl4": 1.97}, "bader_charge_e": -0.51, "bader_charges_e": {"Cl1": -0.65, "B2": 1.25, "Cl3": -0.57, "Cl4": -0.54}, "work_function_eV": {"the_layer_alone": 5.26, "with_it": 5.33}, "structure_Å": "Cl1 0.00 0.00 3.66; B2 0.87 1.07 2.53; Cl3 0.36 2.97 2.70; Cl4 2.76 1.27 3.01; Mo(s) 2.06 2.38 0.87; B(l) 0.71 0.53 0.80"}, "doubts": ["Some of these results are doubtful; see the notes after them."], "notes_on_the_results": {"doubts": ["BCl3* moves an atom of the slab or the layer by 1.22 Å, so it doesn't simply lie on the face as that was cut.", "In rev-vdW-DF2 2 of 5 starts of BCl3* didn't stay as they were. The lowest of those became BCl2* + Cl*, 0.08 eV below the given state, which may be short-lived.", "In rev-vdW-DF2 2 of 5 starts of BCl3* on the clean face didn't stay as they were. The lowest of those became BCl* + 2 Cl*, 1.48 eV below the given state, which may be short-lived."]}, "run_times": ["a search for a fragment's layers with the learned potential PET-MAD (92 atoms): 2,033 s on 16 vCPUs (AMD EPYC).", "anneals by molecular dynamics, and relaxations with a learned potential, and not DFT (92 atoms): 114 s on one shared H100.", "relaxations with a learned potential, and not DFT, 2 runs (92 to 96 atoms): 2 to 23 s each on one shared H100.", "rev-vdW-DF2 relaxation of a slab in our DFT code, 10 runs (92 to 96 atoms): 84 to 261 s each on 16 vCPUs (AMD EPYC, Intel Xeon).", "rev-vdW-DF2 single point on a slab in our DFT code, with a search for lower electronic states, 6 runs (92 to 96 atoms): 31 to 615 s each on 16 vCPUs (AMD EPYC).", "a search for a fragment's poses with the learned potential PET-MAD (96 atoms): 510 s on 16 vCPUs (Intel Xeon).", "r²SCAN+rVV10 single point on a slab in our DFT code, with a search for lower electronic states, 3 runs (92 to 96 atoms): 150 to 649 s each on 16 vCPUs (AMD EPYC, Intel Xeon).", "optB88-vdW single point on a slab in our DFT code, with a search for lower electronic states, 3 runs (92 to 96 atoms): 89 to 284 s each on 16 vCPUs (Intel Xeon).", "RPBE single point on a slab in our DFT code, with a search for lower electronic states, 3 runs (92 to 96 atoms): 50 to 140 s each on 16 vCPUs (AMD EPYC, Intel Xeon).", "rev-vdW-DF2 force constants of an adsorbate by finite differences in our DFT code (96 atoms): 612 s on 16 vCPUs (AMD EPYC)."]}